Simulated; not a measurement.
{"material": "amorphous Si₀.₈Ga₀.₂O₁.₉ on monolayer WS₂", "family": "amorphous insulators on monolayer channels", "design": {"channel": "WS2", "host": "Si", "guest": "Ga", "share": 0.2, "nitrogen": 0}, "what": "one cell of amorphous Si₀.₈Ga₀.₂O₁.₉", "formula": "Ga8O76Si32", "method": "Quenched from the melt with the learned potential PET-MAD, which also gave the vibrations, and relaxed with its cell in r²SCAN (our DFT code). The gap with vibrations is from one snapshot, so its difference from the gap at rest is noisy. A gap is at Γ. It passes over one filled level for every 20 anions, and up to as many empty ones that are spread over fewer than ten atoms. The optical permittivity is from r²SCAN in VASP.", "check_against_measurements": {"summary": "This method failed its check, against 20 barriers for holes by photoemission on MoS₂ and WS₂ of one or more layers. A change of insulator was 1.31 eV off (root mean square), where 0.5 was allowed and predicting no change gives 1.28. The values were 1.0 eV off, and the worst, one each of TiO₂ and ZnO, 2.5 eV. Three changes of channel on silica were 0.95 eV off, against 0.57. Six conduction edges by internal photoemission were from 0.4 eV too low to 1.4 eV too high. These figures are from before hydrogen was tethered to the anions in the melt. The channel's gap, which the barrier for electrons subtracts, is unchecked, as are the density, the permittivity and the bonds.", "properties": {}}, "caveats": ["By our own rule, a cell is partly crystallised if its cations' strongest Bragg peak is over half a perfect crystal's. Glassy ones have 0.15 to 0.4 of it, and some lie between.", "The hybrid's gaps of these glasses can miss those of real films by about 2 eV either way. Silica's is 9.9 eV against a measured 8.9 (Afanas'ev and Stesmans, 2000)."], "quench_ps": 13.8, "partly_crystallised": false, "density_g_cm3": 2.515, "optical_permittivity_zz": 2.216, "gap_ev": {"r2scan": 3.903, "hse06": 5.142, "dielectric_dependent_pbe0": 8.076, "dielectric_dependent_pbe0_with_vibrations": 7.857}, "cations": {"Ga": {"anions_around": 4.125, "median_bond_angstrom": 1.835}, "Si": {"anions_around": 4.0, "median_bond_angstrom": 1.619}}, "largest_force_left_ev_angstrom": 0.045, "structure_from_learned_potential": {"lattice_angstrom": [[12.048, 0.0, 0.0], [0.0, 12.048, 0.0], [0.0, 0.0, 12.048]], "sites_fractional": [["O", 0.4972, 0.5125, 0.0991], ["O", 0.173, 0.5771, 0.6371], ["O", 0.0523, 0.4153, 0.5785], ["O", 0.43, 0.601, 0.2923], ["Si", 0.4427, 0.595, 0.4253], ["O", 0.4632, 0.1169, 0.6656], ["O", 0.2406, 0.886, 0.7866], ["Si", 0.9235, 0.1205, 0.4203], ["Si", 0.9643, 0.2211, 0.9779], ["Si", 0.7167, 0.5772, 0.2136], ["O", 0.8532, 0.9383, 0.9355], ["Ga", 0.6498, 0.6519, 0.5742], ["Si", 0.2113, 0.9076, 0.1031], ["O", 0.2514, 0.9805, 0.9947], ["Si", 0.5746, 0.2369, 0.9537], ["O", 0.0188, 0.5672, 0.2271], ["Si", 0.9605, 0.3642, 0.4974], ["Si", 0.7754, 0.6002, 0.966], ["Si", 0.2008, 0.9854, 0.8716], ["Si", 0.9394, 0.567, 0.3338], ["O", 0.9401, 0.44, 0.389], ["O", 0.7851, 0.6962, 0.5257], ["O", 0.8778, 0.205, 0.0814], ["O", 0.6333, 0.3237, 0.4488], ["Si", 0.9149, 0.6955, 0.541], ["Si", 0.0549, 0.5228, 0.6629], ["O", 0.5373, 0.6745, 0.4737], ["O", 0.6586, 0.9218, 0.3204], ["O", 0.4837, 0.2944, 0.22], ["O", 0.2868, 0.2786, 0.1075], ["O", 0.0687, 0.9682, 0.8856], ["Ga", 0.3015, 0.1255, 0.6815], ["O", 0.8538, 0.3337, 0.5685], ["O", 0.511, 0.3267, 0.6268], ["O", 0.7229, 0.8614, 0.1], ["O", 0.1692, 0.7886, 0.0709], ["Si", 0.3825, 0.6403, 0.8249], ["Si", 0.4016, 0.218, 0.1379], ["O", 0.3205, 0.6208, 0.4773], ["O", 0.9439, 0.0359, 0.5214], ["O", 0.5366, 0.9671, 0.1481], ["O", 0.4669, 0.1958, 0.0222], ["O", 0.9789, 0.6545, 0.4279], ["O", 0.3784, 0.1054, 0.2044], ["O", 0.1665, 0.0489, 0.3894], ["Si", 0.6653, 0.9459, 0.1854], ["O", 0.1391, 0.1903, 0.2373], ["O", 0.6826, 0.1673, 0.991], ["O", 0.2181, 0.5608, 0.1251], ["O", 0.2726, 0.6598, 0.8953], ["O", 0.2427, 0.2162, 0.5818], ["O", 0.1195, 0.9771, 0.1763], ["Si", 0.154, 0.2661, 0.1275], ["Si", 0.7618, 0.845, 0.9708], ["O", 0.5971, 0.3661, 0.991], ["O", 0.6737, 0.177, 0.6447], ["Si", 0.5625, 0.9837, 0.395], ["O", 0.1194, 0.9677, 0.6227], ["O", 0.321, 0.8996, 0.1795], ["O", 0.0962, 0.3818, 0.1534], ["O", 0.7404, 0.0571, 0.1739], ["Ga", 0.7424, 0.2444, 0.5302], ["Si", 0.0951, 0.5152, 0.1286], ["O", 0.8557, 0.5269, 0.8883], ["Ga", 0.2701, 0.6774, 0.0453], ["O", 0.8007, 0.1659, 0.4141], ["O", 0.969, 0.0725, 0.3048], ["O", 0.4126, 0.7074, 0.0974], ["O", 0.2281, 0.7806, 0.5867], ["O", 0.9336, 0.1326, 0.882], ["O", 0.5138, 0.9136, 0.7401], ["O", 0.0901, 0.204, 0.0256], ["O", 0.4655, 0.4636, 0.4579], ["O", 0.6342, 0.734, 0.6991], ["Si", 0.7515, 0.1715, 0.108], ["Si", 0.2735, 0.6529, 0.5971], ["Si", 0.4765, 0.9788, 0.6339], ["Si", 0.42, 0.9773, 0.2157], ["O", 0.2412, 0.1008, 0.8127], ["O", 0.3678, 0.6504, 0.6905], ["Ga", 0.1544, 0.1628, 0.4812], ["Si", 0.9421, 0.0007, 0.8581], ["O", 0.6161, 0.668, 0.1969], ["Ga", 0.587, 0.3933, 0.1479], ["O", 0.5525, 0.9559, 0.5278], ["Si", 0.9763, 0.4722, 0.9034], ["O", 0.8156, 0.6067, 0.2981], ["O", 0.4434, 0.9478, 0.3447], ["O", 0.6529, 0.5979, 0.9159], ["Ga", 0.539, 0.5102, 0.9468], ["Si", 0.5575, 0.2194, 0.6905], ["O", 0.5522, 0.2326, 0.8228], ["Si", 0.4859, 0.6301, 0.1742], ["O", 0.4739, 0.7359, 0.8552], ["O", 0.9227, 0.9732, 0.7271], ["O", 0.6444, 0.4983, 0.5887], ["O", 0.6576, 0.8529, 0.8873], ["O", 0.047, 0.4833, 0.79], ["O", 0.9552, 0.3416, 0.9253], ["O", 0.7721, 0.5507, 0.0924], ["Si", 0.5745, 0.7998, 0.7949], ["O", 0.822, 0.7262, 0.9656], ["O", 0.6903, 0.2621, 0.1898], ["O", 0.0356, 0.5301, 0.008], ["Si", 0.9837, 0.9438, 0.6116], ["Si", 0.1009, 0.0665, 0.2715], ["Ga", 0.6043, 0.2429, 0.3182], ["O", 0.573, 0.1159, 0.3851], ["O", 0.3366, 0.9737, 0.6145], ["O", 0.0126, 0.2318, 0.456], ["Si", 0.5626, 0.4124, 0.5325], ["O", 0.956, 0.6096, 0.6377], ["O", 0.4324, 0.5165, 0.8477], ["O", 0.6581, 0.4645, 0.2578], ["O", 0.963, 0.8198, 0.5716], ["Si", 0.228, 0.8924, 0.654]]}, "structure_after_r2scan": {"lattice_angstrom": [[12.167, -0.177, 0.244], [-0.177, 12.214, -0.078], [0.244, -0.078, 11.881]], "sites_fractional": [["O", 0.5102, 0.5205, 0.0882], ["O", 0.1981, 0.5519, 0.6214], ["O", 0.0436, 0.4189, 0.5691], ["O", 0.4455, 0.5868, 0.2898], ["Si", 0.4608, 0.5905, 0.4236], ["O", 0.4513, 0.1118, 0.6702], ["O", 0.2277, 0.8781, 0.7989], ["Si", 0.9206, 0.1195, 0.4266], ["Si", 0.9582, 0.2351, 0.9673], ["Si", 0.7231, 0.5815, 0.2102], ["O", 0.8427, 0.9548, 0.9391], ["Ga", 0.6586, 0.6405, 0.5779], ["Si", 0.2067, 0.8992, 0.1117], ["O", 0.2384, 0.9774, 0.0034], ["Si", 0.5718, 0.2376, 0.9533], ["O", 0.0179, 0.5668, 0.2181], ["Si", 0.9528, 0.3665, 0.4898], ["Si", 0.7908, 0.6119, 0.9594], ["Si", 0.1903, 0.9816, 0.8807], ["Si", 0.9391, 0.5673, 0.3292], ["O", 0.9352, 0.442, 0.382], ["O", 0.8037, 0.6634, 0.548], ["O", 0.8703, 0.215, 0.0738], ["O", 0.6291, 0.3271, 0.4484], ["Si", 0.93, 0.6921, 0.5433], ["Si", 0.0717, 0.5215, 0.6539], ["O", 0.5671, 0.6586, 0.4609], ["O", 0.6456, 0.9316, 0.3176], ["O", 0.4741, 0.3054, 0.2225], ["O", 0.2815, 0.2768, 0.1062], ["O", 0.0579, 0.9716, 0.8946], ["Ga", 0.2901, 0.1159, 0.6821], ["O", 0.8429, 0.3372, 0.5607], ["O", 0.4968, 0.3187, 0.6269], ["O", 0.7025, 0.8701, 0.0945], ["O", 0.1795, 0.7772, 0.0774], ["Si", 0.3959, 0.6328, 0.8282], ["Si", 0.3933, 0.2237, 0.1431], ["O", 0.3469, 0.6385, 0.4772], ["O", 0.9757, 0.0504, 0.5303], ["O", 0.5268, 0.9839, 0.1507], ["O", 0.466, 0.1982, 0.0295], ["O", 0.9851, 0.654, 0.4218], ["O", 0.3695, 0.115, 0.2149], ["O", 0.1622, 0.0538, 0.3814], ["Si", 0.6529, 0.9579, 0.1822], ["O", 0.1215, 0.1724, 0.2125], ["O", 0.6783, 0.1702, 0.9844], ["O", 0.227, 0.5559, 0.1364], ["O", 0.2884, 0.6445, 0.9067], ["O", 0.2215, 0.1982, 0.5891], ["O", 0.1064, 0.9551, 0.1852], ["Si", 0.1477, 0.2663, 0.1224], ["Si", 0.7537, 0.8558, 0.9669], ["O", 0.5997, 0.366, 0.9865], ["O", 0.6601, 0.1781, 0.6431], ["Si", 0.553, 0.9939, 0.3966], ["O", 0.1225, 0.9522, 0.6274], ["O", 0.3148, 0.9076, 0.1858], ["O", 0.102, 0.379, 0.172], ["O", 0.7344, 0.0646, 0.1677], ["Ga", 0.7324, 0.2448, 0.5272], ["Si", 0.1054, 0.507, 0.1327], ["O", 0.8908, 0.5572, 0.8892], ["Ga", 0.283, 0.6725, 0.0575], ["O", 0.7946, 0.1419, 0.4348], ["O", 0.9606, 0.0626, 0.3109], ["O", 0.4213, 0.7113, 0.1098], ["O", 0.2248, 0.7649, 0.6017], ["O", 0.9364, 0.1409, 0.8728], ["O", 0.5063, 0.9112, 0.7437], ["O", 0.0839, 0.231, 0.009], ["O", 0.4638, 0.4619, 0.4653], ["O", 0.6306, 0.7437, 0.6851], ["Si", 0.7441, 0.178, 0.1021], ["Si", 0.2876, 0.648, 0.5989], ["Si", 0.469, 0.9763, 0.6395], ["Si", 0.4098, 0.9893, 0.2226], ["O", 0.2369, 0.0925, 0.8197], ["O", 0.3758, 0.651, 0.6949], ["Ga", 0.1283, 0.1451, 0.4938], ["Si", 0.9385, 0.0089, 0.8597], ["O", 0.6264, 0.6707, 0.1947], ["Ga", 0.5837, 0.3988, 0.1444], ["O", 0.5465, 0.9614, 0.5295], ["Si", 0.9903, 0.4754, 0.8989], ["O", 0.8181, 0.6079, 0.298], ["O", 0.4327, 0.9599, 0.3518], ["O", 0.6784, 0.5865, 0.8977], ["Ga", 0.5579, 0.5086, 0.9341], ["Si", 0.5441, 0.2163, 0.6909], ["O", 0.5407, 0.2312, 0.8246], ["Si", 0.4981, 0.6316, 0.1722], ["O", 0.4861, 0.7292, 0.8602], ["O", 0.9235, 0.9716, 0.7286], ["O", 0.6333, 0.4917, 0.6044], ["O", 0.6595, 0.8601, 0.8763], ["O", 0.0621, 0.4804, 0.7818], ["O", 0.9386, 0.3517, 0.9128], ["O", 0.7829, 0.5626, 0.0863], ["Si", 0.5748, 0.8038, 0.7893], ["O", 0.817, 0.7425, 0.962], ["O", 0.6785, 0.2648, 0.186], ["O", 0.0619, 0.5078, 0.005], ["Si", 0.9889, 0.9418, 0.6127], ["Si", 0.0908, 0.057, 0.2688], ["Ga", 0.5881, 0.2509, 0.3168], ["O", 0.5669, 0.1246, 0.3869], ["O", 0.3324, 0.9613, 0.622], ["O", 0.0022, 0.2359, 0.4494], ["Si", 0.5553, 0.4091, 0.5394], ["O", 0.9959, 0.6263, 0.6374], ["O", 0.4506, 0.5136, 0.8396], ["O", 0.6618, 0.4681, 0.2498], ["O", 0.9554, 0.8257, 0.5606], ["Si", 0.2249, 0.8791, 0.6642]]}, "run_times": ["r²SCAN and HSE06 on the channel in our DFT code, 2 runs (3 to 12 atoms): 22 to 28 s each on 16 vCPUs (AMD EPYC, Intel Xeon).", "melt, quench and vibrations of the glass with PET-MAD, 6 runs (116 atoms): 928 to 2,333 s each on 4 vCPUs (AMD EPYC, Intel Xeon).", "r²SCAN relaxation of the glass in our DFT code, 6 runs (116 atoms): 116 to 770 s each on 16 vCPUs (AMD EPYC, Intel Xeon).", "levels of the glass in our DFT code, once with HSE06 and twice with dielectric-dependent PBE0, 6 runs (116 atoms): 387 to 1,150 s each on 16 vCPUs (AMD EPYC, Intel Xeon).", "melt and quench of the film with PET-MAD, 16 runs (128 atoms): 1,965 to 2,548 s each on 4 vCPUs (AMD EPYC).", "relaxation of the sheet on the film with PET-MAD and D3, 16 runs (164 atoms): 379 to 715 s each on 4 vCPUs (AMD EPYC).", "r²SCAN+rVV10 relaxation of the stack in our DFT code, 16 runs (164 atoms): 47 to 336 s each on 16 vCPUs (AMD EPYC, Intel Xeon)."]}